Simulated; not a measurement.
{"formula": "Mn2NiSb6", "space_group": "P-31m", "property": "orbital make-up of the electronic states", "method": {"name": "r²SCAN, with Löwdin's projections of the states", "program": "our DFT code", "known_error": "In our tests on 61 crystals, our DFT code and VASP agreed within 0.05 eV on a centre and 1 point on a share nine times in ten, but another choice of orbitals often changes a share by 10 to 60% of itself, and typically moves a centre by 0.1 eV, or by 0.3 for an early metal's d and 0.7 for a metal's p."}, "notes": ["Our DFT code projects the states on free atoms' orbitals, made orthogonal by Löwdin's method, and our own script averages over energy, so counts and shares are approximate.", "A shell's centre is the mean energy of the middle 80% of its filled states, over all its element's atoms, and its marks are the means around their 10% and 90% points. Its count includes its share of the bonds, so a formally empty shell has one too.", "Energies are from the Fermi level, and states are counted down to −12 eV, or −17 for Sb 5s and Sb 5p. A shell may have gaps between its marks, so its centre is a mean and needn't be a level. Weight in a distant band can pull a mark far out, and the centre too.", "Densities of states are of both spins, and are converged to about 5%, except beside narrow peaks and in dips. Those at the Fermi level are averaged over about 0.1 eV, so beside a steep edge they take in its tail.", "The rest of the states lies in shells that aren't named, such as most elements' outer s, or in no orbital, as between the atoms. Most metals' empty p shells aren't projected on, so their neighbours' counts and shares take in part of that weight.", "These states are calculated without spin–orbit coupling, which would split Sb 5p.", "The remaining notes are on the crystal's structure and ground state.", "r²SCAN can give a metal moments that are too large, or that the real one lacks, and can choose the wrong order."], "structure": {"cell": {"a": 6.677, "c": 5.443}, "sites": [["Mn", "2c", "1/3", "2/3", 0], ["Ni", "1b", 0, 0, 0.5], ["Sb", "6k", 0.3516, 0, 0.2911]], "relaxed_in": "r²SCAN", "starting_structure": "a calculated one from the Alexandria database"}, "values": {"filled_shells": {"Mn 3d": {"electrons_per_atom": 5.6, "centre_eV": -3.0, "lower_mark_eV": -4.4, "upper_mark_eV": -1.3}, "Ni 3d": {"electrons_per_atom": 8.9, "centre_eV": -2.21, "lower_mark_eV": -3.5, "upper_mark_eV": -1.3}, "Sb 5s": {"electrons_per_atom": 1.8, "centre_eV": -9.33, "lower_mark_eV": -11.5, "upper_mark_eV": -4.9}, "Sb 5p": {"electrons_per_atom": 3.4, "centre_eV": -3.03, "lower_mark_eV": -6.6, "upper_mark_eV": -0.8}}, "states_at_the_fermi_level_per_eV_per_atom": 0.43, "mean_states_per_eV_per_atom_in_ranges_from_the_fermi_level": {"−1.5 to 0 eV": 0.59, "−0.3 to 0 eV": 0.46, "0 to 0.3 eV": 0.48, "0 to 1.5 eV": 0.55}, "shares_at_the_fermi_level_percent": {"Sb 5p": 55, "Mn 3d": 21, "Ni 3d": 12, "Sb 5s": 6, "the rest": 6}, "states_at_the_fermi_level_per_eV_per_atom_of_its_element": {"Mn 3d": 0.4, "Ni 3d": 0.45, "Sb 5s": 0.039, "Sb 5p": 0.36}}, "ground_state": {"method": "r²SCAN", "program": "our DFT code", "energy_above_hull_meV_per_atom": 144, "magnetic_order": "antiferromagnetic"}, "notes_on_the_results": {"notes": ["Within 1.5 eV of the Fermi level the density of states, per eV and atom and averaged over about 0.1 eV, is highest (1.02) at the upper end of that range. Within 1.5 eV of the Fermi level it is lowest (0.25) at +0.70 eV."]}, "run_times": {"this_property": ["Our DFT code, r²SCAN single point with density of states (18 atoms, 144 k-points, 864-point k-mesh for the density of states, spin-polarised): 63 s on 16 vCPUs (AMD EPYC)."]}}